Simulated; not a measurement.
{"formula": "FePO4", "space_group": "P2_1/c", "property": "relaxed structure and formation energy", "method": {"name": "r²SCAN+U (U = 2.5 eV on Fe)", "program": "dft", "known_error": "On oxides and halides with a U in our tests, it missed measured formation enthalpies by 0.03 eV per atom and volumes by 1% on average. Its competing phases and elements may have used any of our builds. Put on one zero, their energies agreed within 0.13 meV per atom in nine of ten, but about one magnetic run in fifty ended in another state."}, "notes": ["The hull is built from a list of measured and predicted phases of these elements, in the same method. Most of those were relaxed by a learned potential and then loosely by DFT, which in a few left the potential's cell as it was.", "The energies of the metals with a U, and of O₂, F₂ and Cl₂, each have a shift that is fitted to measured formation enthalpies.", "A label such as O1 counts that element's sites, in the structure's order.", "A crystal with this formula and space group has been made, but this one began from another, predicted structure, and needn't have the same arrangement of atoms.", "The formation energy is relative to Fe's fitted energy, black P (measured enthalpies usually start from red P or else from white P, which lies higher) and O₂'s fitted energy.", "Its gap is called direct or indirect in the zone of the magnetic cell, which is twice as large as the crystal's primitive cell and folds its bands.", "In our tests on oxides, the gap in r²SCAN with a U missed measured ones by 0.5 eV on average, and was about as often too wide as too narrow.", "r²SCAN+U can choose the wrong magnetic order, or give one to a crystal that really has none."], "caution": "Some of these results are doubtful; see the notes after them.", "values": {"formation_energy_eV_per_atom": -2.162, "energy_above_hull_meV_per_atom": 35, "band_gap_eV": 3.24, "gap_is_direct": true, "least_direct_gap_eV": 3.24, "density_g_per_cm3": 2.3, "volume_Å3_per_atom": 18.18, "magnetic_order": "antiferromagnetic", "kind_of_order_is_decided_in_this_method": true, "net_moment_μB_per_formula_unit": 0.0, "dimensions_of_bonding": 3, "is_polar": false, "nearest_neighbours_Å": {"P–O": 1.53, "Fe–O": 1.86}, "neighbours": {"Fe": "4 O (1 at 1.86 and 3 at 1.87 Å) [FeO₄ tetrahedron]", "P": "4 O (1 at 1.53 and 3 at 1.54 Å)", "O1": "1 P at 1.54 Å and 1 Fe at 1.86 Å (P–O–Fe 149°)", "O2": "1 P at 1.53 Å and 1 Fe at 1.87 Å (P–O–Fe 137°)", "O3": "1 P at 1.54 Å and 1 Fe at 1.87 Å (P–O–Fe 137°)", "O4": "1 P at 1.54 Å and 1 Fe at 1.87 Å (P–O–Fe 133°)"}, "lowest_mixture_of_other_formulas": [{"formula": "Fe4(P2O7)3", "space_group": "P2_1/c", "share_of_atoms": 0.646, "formation_energy_eV_per_atom": -2.243, "structure_is_from": "the Materials Project"}, {"formula": "Fe4O3(PO4)2", "space_group": "P-1", "share_of_atoms": 0.354, "formation_energy_eV_per_atom": -2.043, "structure_is_by_analogy": true}], "energy_above_that_mixture_meV_per_atom": 10}, "measured": ["Measured on FePO4 (phase not stated): density 3.04 g/cm³.", "Measured on FePO4 (α, P3121): density 3.05 g/cm³.", "Measured on FePO4 (phase not stated): formation enthalpy -299.6 kcal/mol (298 K).", "Measured on FePO4 (heterosite, Pnma): formation enthalpy -299.6 kcal/mol.", "Measured on FePO4 (P3121): volume 13.66 Å³/atom (293 K, diffraction).", "Measured on FePO4 (P3121): volume 13.62 Å³/atom (173 K, diffraction)."], "structure": {"cell": {"a": 5.253, "b": 10.071, "c": 9.488, "beta": 119.64}, "sites": [["Fe", "4e", 0.187, 0.178, 0.4546], ["P", "4e", 0.1416, 0.6194, 0.8352], ["O", "4e", 0.0807, 0.6554, 0.9731], ["O", "4e", 0.1046, 0.1692, 0.8279], ["O", "4e", 0.1646, 0.032, 0.3266], ["O", "4e", 0.4309, 0.685, 0.8695]], "relaxed_in": "r²SCAN+U (U = 2.5 eV on Fe)", "before_relaxation": {"source": "a calculated one from the Alexandria database", "space_group": "P2_1/c", "cell": {"a": 5.358, "b": 10.174, "c": 9.619, "beta": 120.73}, "sites": [["Fe", "4e", 0.1906, 0.1781, 0.4599], ["P", "4e", 0.1282, 0.6171, 0.8289], ["O", "4e", 0.0645, 0.6595, 0.9621], ["O", "4e", 0.1114, 0.166, 0.8385], ["O", "4e", 0.1416, 0.0346, 0.3234], ["O", "4e", 0.4217, 0.6777, 0.867]]}}, "notes_on_the_results": {"notes": ["DFT reaches this structure both by itself and after a learned potential has taken the relaxation's first steps. No distortion of lower symmetry was looked for, except any that an order of spins or orbitals brings, so the crystal may be unstable against one.", "Through its 4 O, Fe shares corners with 4 P. Through its 4 O, P shares corners with 4 Fe.", "The crystal lies 35 meV per atom above another structure of this formula, one from the Materials Project in space group P-1. That structure has a formation energy of −2.197 eV per atom and 13.0 Å³ per atom, and is listed with 12 atoms in its primitive cell. On its own mesh of k-points, that structure's gap is 2.9 eV in r²SCAN+U (a full calculation may find another magnetic order, and a gap that differs by about 1 eV).", "Another structure of this formula, a measured one (COD 1518115) in space group P3_121, lies 19 meV per atom below the crystal.", "Occupations of the d shells' natural orbitals, out of 1 for each spin, with U = 2.5 eV on Fe: Fe, majority 0.99 × 5 and minority 0.20, 0.19, 0.17, 0.12, 0.10."]}, "run_times": {"relaxation_and_ground_state": ["The learned potential PET-OMat, first guess at the structure, which DFT may not use (24 atoms): 9 s on 4 vCPUs (AMD EPYC).", "r²SCAN+U single point, 15 runs (spin-polarised): from 10 s (24 atoms, 20 k-points, light settings) to 65 s (48 atoms, 48 k-points) on 16 vCPUs (Intel Xeon), summing to 5.2 min.", "r²SCAN+U single point, 7 runs (24 atoms): from 18 s (20 k-points, light settings) to 33 s (20 k-points, spin-polarised, light settings) on 4 vCPUs (Intel Xeon), summing to 3.2 min.", "r²SCAN+U relaxation, 3 runs (24 atoms, spin-polarised): from 15 s (24 k-points, 2 steps) to 48 s (24 k-points, 10 steps) on 16 vCPUs (Intel Xeon), summing to 85 s.", "r²SCAN+U single point with band energies, 2 runs (48 atoms, 48 k-points, spin-polarised): 2.0 min (bands at 21 k-points) and 2.0 min (bands at 55 k-points) on 16 vCPUs (Intel Xeon).", "Together these used 3.1 vCPU-hours."]}}